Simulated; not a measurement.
{"formula": "Ca2YRhO6", "space_group": "P2_1/c", "property": "band gap", "method": {"name": "HSE06, without phonons or spin–orbit coupling", "program": "dft", "known_error": "In our one test on a magnet of a 4d or 5d metal HSE06's gap was about 2 eV wider than the measured one, and in 44 magnetic insulators of 3d metals it missed by 0.7 eV on average."}, "notes": ["The least direct gap is taken within one spin.", "HSE06's band edges were sought on its k-mesh, at points where the ground state's bands lie at or near their edges, and where its own levels pointed to a narrower gap. So a place that symmetry doesn't fix is usually taken from those bands, and is only rough.", "Coordinates of k are in the reciprocal axes of the conventional cell.", "The remaining notes are on the crystal's structure and ground state.", "Without a U, r²SCAN can turn an insulating oxide or halide with moments into a metal.", "r²SCAN can give a metal moments that are too large, or that the real one lacks, and can choose the wrong order."], "caution": "Some of these results are doubtful; see the notes after them.", "values": {"band_gap_eV": 0.85, "gap_type": "indirect", "valence_top_at": "near k = (0.4, 0.21, 0.07)", "conduction_bottom_at": "Γ", "least_direct_gap_eV": 1.15, "least_direct_gap_at": "near k = (0.25, 0.25, −0.32)"}, "structure": {"cell": {"a": 5.536, "b": 5.76, "c": 9.624, "beta": 124.31}, "sites": [["Ca", "4e", 0.2676, 0.0584, 0.7495], ["Y", "2a", 0, 0, 0], ["Rh", "2d", 0.5, 0, 0.5], ["O", "4e", 0.1588, 0.0421, 0.2684], ["O", "4e", 0.27, 0.687, 0.0546], ["O", "4e", 0.3821, 0.2175, 0.062]], "relaxed_in": "r²SCAN", "starting_structure": "a calculated one from the Alexandria database"}, "ground_state": {"method": "r²SCAN", "program": "dft", "energy_above_hull_meV_per_atom": 52, "band_gap_eV": 0.0, "magnetic_order": "ferromagnetic"}, "notes_on_the_results": {"notes": ["Both edges belong to the minority spin.", "HSE06 can hold up moments and open a false gap in a compound of a 4d or 5d metal that is really a metal, as many ruthenates and molybdates are.", "The structure was relaxed as a metal's, since r²SCAN leaves it no gap.", "The remaining notes are on the crystal's structure and ground state.", "The ground state leaves out spin–orbit coupling, which is strong on Rh, and can change or remove the moments, and with them the order and any gap."]}, "run_times": {"this_property": ["HSE06 single point with band energies, 2 runs (20 atoms, 60 k-points, bands at 13 k-points, spin-polarised): 4.2 to 4.9 min each on 16 vCPUs (AMD EPYC).", "PBEsol+U single point, 6 runs (20 atoms, 12 k-points, spin-polarised): 9 to 13 s each on 4 vCPUs (AMD EPYC), summing to 62 s.", "PBEsol+U search for the lowest filling of the orbitals (20 atoms, 12 k-points, spin-polarised, light settings): 2.1 min on 4 vCPUs (AMD EPYC).", "Together these used 2.6 vCPU-hours."]}}